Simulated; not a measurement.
{"formula": "Rh2MoO6", "space_group": "P4_2/mnm", "property": "Seebeck coefficient against doping and temperature", "of": {"carriers": "holes"}, "method": {"name": "Boltzmann equation at a constant relaxation time, on HSE06's bands with spin–orbit coupling, as our own script fitted them to its levels and r²SCAN's", "program": "The DFT code and BoltzTraP2 26.3.1", "known_error": "In our tests on five undoped semimetals at 300 K, it had the wrong sign in two, and missed the measured coefficients by 8 to 79 μV/K, while it gave another, Fe₂VAl, a false gap of about 1 eV. In later tests with the DFT code on ScAs and WSi₂, whose bands overlap by over 1 eV, it had the right signs, and missed their small coefficients by up to 7 μV/K. Our only test on a doped crystal whose bands overlap by over 0.1 eV in r²SCAN was Cu₃SbSe₄, which is really a semiconductor, and there it missed measured coefficients by up to 370 μV/K."}, "notes": ["BoltzTraP2 interpolated the bands from 164 k-points that symmetry leaves distinct, and misses further points near the edges by about 3 meV.", "Each mass is that of one parabolic band with as many holes and the same conductivity or Seebeck coefficient. Those are of the holes alone, and count the undoped crystal's own among them.", "The values without an axis are for grains of all orientations side by side.", "While one sign of carrier conducts, the coefficient depends on how the relaxation time changes with energy, and not on its length. The second set of values has scattering in proportion to the density of states, which in doped crystals missed measurements by more, nearly always falling short, and sometimes had the wrong sign.", "Doping only moves the Fermi level in the static crystal's bands, which is crude at 10²¹ per cm³. Phonon drag and polarons are left out, and whether the crystal can be so doped or so heated isn't calculated."], "caution": "Some of these results are doubtful; see the notes after them.", "values": {"net_doping_per_cm3": [1e+18, 1e+19, 1e+20, 1e+21], "seebeck_coefficient_microvolt_per_K": {"300 K": [708, 510, 315, 141], "600 K": [233, 577, 392, 198], "900 K": [-175, 39, 401, 227]}, "seebeck_coefficient_with_scattering_by_density_of_states_microvolt_per_K": {"300 K": [637, 440, 247, 93], "600 K": [-505, 347, 342, 160], "900 K": [-352, -360, 144, 202]}, "seebeck_coefficient_by_axis_microvolt_per_K": {"a": {"300 K": [702, 504, 309, 139], "600 K": [126, 573, 393, 201], "900 K": [-239, -44, 400, 235]}, "c": {"300 K": [714, 516, 321, 142], "600 K": [383, 581, 391, 195], "900 K": [-52, 174, 403, 218]}}, "conductivity_over_relaxation_time_1e18_per_ohm_m_s": {"300 K": [0.013, 0.13, 1.3, 12], "600 K": [0.022, 0.11, 1.1, 10], "900 K": [0.3, 0.26, 0.92, 8.5]}, "conductivity_over_relaxation_time_by_axis_1e18_per_ohm_m_s": {"a": {"300 K": [0.011, 0.11, 1.0, 9.3], "600 K": [0.019, 0.085, 0.83, 7.8], "900 K": [0.3, 0.24, 0.72, 6.7]}, "c": {"300 K": [0.019, 0.19, 1.9, 18], "600 K": [0.027, 0.16, 1.6, 15], "900 K": [0.31, 0.3, 1.3, 12]}}, "undoped_seebeck_coefficient_microvolt_per_K": {"600 K": -246, "900 K": -195}, "undoped_seebeck_coefficient_with_scattering_by_density_of_states_microvolt_per_K": {"600 K": -524, "900 K": -350}, "undoped_seebeck_coefficient_by_axis_microvolt_per_K": {"a": {"600 K": -323, "900 K": -255}, "c": {"600 K": -103, "900 K": -76}}, "undoped_conductivity_over_relaxation_time_1e18_per_ohm_m_s": {"600 K": 0.024, "900 K": 0.31}, "undoped_conductivity_over_relaxation_time_by_axis_1e18_per_ohm_m_s": {"a": {"600 K": 0.024, "900 K": 0.31}, "c": {"600 K": 0.025, "900 K": 0.31}}, "undoped_carriers_of_each_sign_per_cm3": {"600 K": 5.4e+17, "900 K": 8.1e+18}, "fermi_level_below_the_valence_band_top_eV": {"300 K": [-0.15, -0.09, -0.03, 0.06], "600 K": [-0.34, -0.24, -0.12, 0.02], "900 K": [-0.42, -0.38, -0.23, -0.04]}, "conductivity_mass_in_electron_masses": {"300 K": [2.1, 2.1, 2.1, 2.3], "600 K": [2.6, 2.6, 2.6, 2.8], "900 K": [3.1, 3.1, 3.2, 3.3]}, "seebeck_mass_in_electron_masses": {"300 K": [5.3, 5.3, 5.3, 5.6], "600 K": [4.9, 4.9, 4.9, 4.7], "900 K": [4.2, 4.2, 4.2, 4.0]}, "highest_power_factor_over_relaxation_time_1e10_W_per_m_K2_s": {"300 K": 24, "600 K": 40, "900 K": 44}, "doping_at_that_power_factor_per_cm3": {"300 K": 9e+20, "600 K": 1e+21, "900 K": 1e+21}, "seebeck_coefficient_at_that_power_factor_microvolt_per_K": {"300 K": 146, "600 K": 198, "900 K": 227}, "gap_of_these_bands_eV": 0.63}, "structure": {"cell": {"a": 4.61, "c": 9.07}, "sites": [["Rh", "4e", 0, 0, 0.3314], ["Mo", "2a", 0, 0, 0], ["O", "4f", 0.3019, 0.3019, 0], ["O", "8j", 0.3033, 0.3033, 0.3435]], "relaxed_in": "r²SCAN", "starting_structure": "a measured one from the Crystallography Open Database"}, "ground_state": {"method": "r²SCAN", "program": "dft", "energy_above_hull_meV_per_atom": 0, "magnetic_order": "none"}, "notes_on_the_results": {"notes": ["The bands are r²SCAN's, corrected by a fit to HSE06's own levels at 48 k-points. Near the edges the fit misses a point that is left out of it by about 11 meV, on average.", "The bands have a gap of 0.63 eV, against an overlap of 0.21 eV in r²SCAN with spin–orbit coupling. HSE06 was made self-consistent on a thin k-mesh, which can widen a narrow gap by about 0.05 eV.", "Within 0.3 eV of their top, the valence bands have maxima at a point near k = (0.25, 0.25, 0) (4 valleys), at Γ (one valley, 0.11 eV lower), at A (one valley, shared by 2 bands, 0.14 eV lower) and at a point near k = (0.1, 0.08, 0) (one valley, 0.27 eV lower). Here k is in the reciprocal axes of the conventional cell. Valleys with a barrier of under 15 meV between them count as one.", "If the real crystal has a gap, even HSE06 may leave it too narrow or closed, since the structure was relaxed without one, which can move the bonds that set it.", "The undoped crystal's own electrons and holes change the coefficient by 10 μV/K or more up to 10¹⁹ per cm³ at 600 K and up to 10²⁰ at 900 K, and the second set's often at heavier doping and lower temperature too. Those values, of which some even have their sign reversed, hang on the gap, and on giving electrons and holes the same relaxation time.", "The undoped values hang on the gap, and the coefficient above all on the assumption that electrons and holes have the same relaxation time. At 300 K the gap is too wide for the sums to give them.", "The highest power factor is sought among the dopings of 10¹⁷ to 10²¹ per cm³ that give the coefficient the carriers' own sign, and leave the Fermi level within 0.5 eV of the gap. At 600 and 900 K it is still rising at one of those limits."]}, "run_times": {"this_property": ["r²SCAN+SOC single point with band energies, 11 runs (18 atoms, 294 k-points): from 18 s (bands at 6 k-points) to 51 s (bands at 83 k-points) on 16 vCPUs (AMD EPYC), summing to 6.0 min.", "Gaussian-process model of a hybrid's correction to the bands, 4 runs: 2 to 3 s each on 4 vCPUs (AMD EPYC), summing to 10 s.", "HSE06+SOC single point with band energies, 3 runs (18 atoms, 18 k-points, light settings): from 1.9 min (bands at 12 k-points) to 3.3 min (bands at 18 k-points) on 16 vCPUs (AMD EPYC), summing to 7.3 min.", "BoltzTraP2, band interpolation and Boltzmann transport (18 atoms, 10 bands, 164 irreducible k-points): 4 s on 4 vCPUs (AMD EPYC).", "BoltzTraP2, band interpolation and search for valleys (18 atoms, 10 bands, 164 irreducible k-points): 3 s on 4 vCPUs (AMD EPYC).", "Together these used 3.6 vCPU-hours."]}}